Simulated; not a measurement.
{"formula": "CaIn3Bi2", "space_group": "C2/c", "property": "orbital make-up of the electronic states", "method": {"name": "r²SCAN+rVV10, with Löwdin's projections of the states", "program": "our DFT code", "known_error": "In our tests on 61 crystals, our DFT code and VASP agreed within 0.05 eV on a centre and 1 point on a share nine times in ten, but another choice of orbitals often changes a share by 10 to 60% of itself, and typically moves a centre by 0.1 eV, or by 0.3 for an early metal's d and 0.7 for a metal's p."}, "notes": ["Our DFT code projects the states on free atoms' orbitals, made orthogonal by Löwdin's method, and our own script averages over energy, so counts and shares are approximate.", "A shell's centre is the mean energy of the middle 80% of its filled states, over all its element's atoms, and its marks are the means around their 10% and 90% points. Its count includes its share of the bonds, so a formally empty shell has one too.", "Energies are from the Fermi level, and states are counted down to −17 eV. A shell may have gaps between its marks, so its centre is a mean and needn't be a level. Weight in a distant band can pull a mark far out, and the centre too.", "Densities of states are of both spins, and are converged to about 5%, except beside narrow peaks and in dips. Those at the Fermi level are averaged over about 0.1 eV, so beside a steep edge they take in its tail.", "The rest of the states lies in shells that aren't named, such as most elements' outer s, or in no orbital, as between the atoms. Most metals' empty p shells aren't projected on, so their neighbours' counts and shares take in part of that weight.", "The empty d shell of Ca is projected on for the shares, and not for the counts.", "The d shell of Ca is wide enough to take in part of the neighbours' states, so its weight at the Fermi level can be too high.", "These states are calculated without spin–orbit coupling, which would split Bi 6p and In 5p."], "values": {"filled_shells": {"In 5s": {"electrons_per_atom": 1.4, "centre_eV": -4.89, "lower_mark_eV": -7.8, "upper_mark_eV": -1.1}, "In 5p": {"electrons_per_atom": 1.8, "centre_eV": null, "lower_mark_eV": null, "upper_mark_eV": -0.8}, "Bi 6s": {"electrons_per_atom": 1.7, "centre_eV": -10.84, "lower_mark_eV": -11.8, "upper_mark_eV": -5.8}, "Bi 6p": {"electrons_per_atom": 3.4, "centre_eV": -2.61, "lower_mark_eV": -5.9, "upper_mark_eV": -0.7}}, "states_at_the_fermi_level_per_eV_per_atom": 0.32, "mean_states_per_eV_per_atom_in_ranges_from_the_fermi_level": {"−1.5 to 0 eV": 0.46, "−0.3 to 0 eV": 0.3, "0 to 0.3 eV": 0.34, "0 to 1.5 eV": 0.48}, "shares_at_the_fermi_level_percent": {"In 5p": 36, "Bi 6p": 31, "In 5s": 14, "Ca 3d": 11, "Bi 6s": 4, "the rest": 4}, "states_at_the_fermi_level_per_eV_per_atom_of_its_element": {"Ca 3d": 0.22, "In 5s": 0.088, "In 5p": 0.23, "Bi 6s": 0.039, "Bi 6p": 0.3}}, "structure": {"cell": {"a": 12.053, "b": 6.645, "c": 9.349, "beta": 113.01}, "sites": [["Ca", "4e", 0, 0.2412, 0.25], ["In", "4e", 0, 0.7407, 0.25], ["In", "8f", 0.1542, 0.493, 0.0746], ["Bi", "8f", 0.1638, 0.0072, 0.5845]], "relaxed_in": "r²SCAN+rVV10", "starting_structure": "a calculated one from the Alexandria database"}, "ground_state": {"method": "r²SCAN+rVV10", "program": "our DFT code", "energy_above_hull_meV_per_atom": 66, "magnetic_order": "none"}, "notes_on_the_results": {"notes": ["Part of In 5p lies far down, among the s bands, which pull its lower mark down to −9.9 eV, and can pull its centre too, which comes out at −3.39 eV, so neither is given as a value.", "Within 1.5 eV of the Fermi level the density of states, per eV and atom and averaged over about 0.1 eV, is highest (0.59) at +1.20 eV. Within 1.5 eV of the Fermi level it is lowest (0.29) at −0.20 eV."]}, "run_times": {"this_property": ["Our DFT code, r²SCAN+rVV10 single point with density of states, 2 runs (12 atoms, 196 k-points, 1,152-point k-mesh for the density of states): 70 to 74 s each on 16 vCPUs (AMD EPYC).", "Of these, the runs added for the analysis of the shells (methods run: r²SCAN+rVV10) used 19 vCPU-minutes.", "Of these, the runs added for the analysis of the Fermi level (methods run: r²SCAN+rVV10) used 20 vCPU-minutes.", "A calculation may also rest on runs that weren't added for it."]}}